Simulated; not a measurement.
{"what": "Modifying a surface, as before an etch: added HCl, on Si(100)-(2×1), with one H on each dimer atom", "coverage": "3 HCl molecules in the cell, which is 2.5 per nm², or 3/8 for each (1×1) cell of the unreconstructed face", "series": "The coverage changes, through 1, 2, 3, 4 and 6 in the cell.", "method": "Plane-wave PAW DFT in our DFT code, with a smooth cutoff centred on 570 eV, a Γ-centred 3×3 mesh, a dipole correction, and Gaussian smearing of 0.02 eV, extrapolated to zero. Slabs and gases were relaxed in r²SCAN+rVV10. RPBE, rev-vdW-DF2 and HSE06 are single points on the r²SCAN+rVV10 structures and lattice, and of those only rev-vdW-DF2 has dispersion. The cell keeps the untreated lattice, so a modified layer can be strained. Energies have no zero-point, thermal or spin–orbit terms, and none is a barrier. Each slab's energy had a search for lower electronic states, spin-polarised ones included (a lighter one in HSE06). Each gas is the lowest of a few shapes, in each functional's own lowest spin, which needn't be the measured ground state.", "starting_surface": "H₂₄Si₅₆, over 118.2 Å². The slab was cut from the bulk crystal, with 7 atomic layers and an H-capped back. The lowest 2 layers and their H are held. This is the flat monohydride, whereas a wafer that was last cleaned in HF is rougher and richer in H.", "search": "Basin hopping with short anneals, on the learned potentials PET-MAD-XS and PET-MAD-S (1.6), which have no spin, tried 4,594 structures, with the added atoms on the surface, in its bonds and beneath it. From the lowest, 400 more were tried on another learned potential. The lowest structures on like materials, at a lower coverage (repeated at other sites) and with other added elements were also tried here, first on a learned potential. The surface's own atoms could move, but none was added or lost. A structure didn't count if a molecule had come off (but for a hydride that hydrogen bonds hold), if two like added atoms had bonded, if one lay among the held atoms, or if it stood over 6 Å above the starting top. DFT calculated 20 of them and relaxed 18, with PET-MAD-S choosing the optimiser's steps. The lowest in this cell needn't be the real surface's form, nor one that it can reach.", "known_errors": "This kind's check against measurements passed for structures, and missed for energies and levels. In r²SCAN+rVV10, 25 bond lengths of adatoms on metals, Si and Ge were off by a mean 1.3% (0.03 Å), and the commonest site was right in all 30 layers, though for I on Ni(100) the lowest structure was a rebuilt one, and not the measured overlayer. It overbound H, O, Cl and I on metals by a mean 12% of the bond to the free atom (0.41 eV in 14 cases, against a mark of 8%), and by 28% in the four with a halogen. On those 14, rev-vdW-DF2 erred by 12% and RPBE by 5%. They take the lowest calculated coverage, which can be below the measured one. In r²SCAN+rVV10, eight changes of a work function, ionisation energy or electron affinity were off by a mean 38% (0.51 eV, against a mark of 25%), and 11 of 12 measured signs were right. The largest error was 87% (2.6 eV), for O on diamond, where the search found a rebuilt layer that the real surface needn't have. No binding energy was checked on a semiconductor. Against nine measured enthalpies of reactions among main-group gases, the bare electronic energies were off by a mean 2% (0.16 eV) in r²SCAN+rVV10, 8% in RPBE, 5% in rev-vdW-DF2 and 2% in HSE06. Against four of tungsten's fluorides, which also lack spin–orbit coupling, r²SCAN+rVV10 overbound by a mean 7% (0.9 eV). Removal energies haven't been checked against measurements, and aren't etch rates. They can jump by several eV between coverages, with how well the hole heals. Of about 1,600 whose remaining atoms another calculation also reached, a fifth were over 10% lower with the rest in its lowest known form. RPBE's removal energies can be far below the others'. In one test each on Si, TiN and HfO₂, relaxing the slabs in RPBE at its own volume raised them by 1, 5 and 19% (up to 0.65 eV), which closed under a fifth of that difference. A second search, twice as hard and from another seed, ended over 0.05 eV a cell above or below the first in 3 of 78 plain overlayers, and in 33 of 76 rebuilt layers. Those 33 differed by a median 3% of the mean reaction energy (0.04 eV), and four by over 10%. On the same structures and one k-point, VASP differed from our DFT code by a mean 0.7% in both 173 reaction energies (0.01 eV) and 100 removal energies (0.03 eV). Lower structures can still have been missed. A rebuilt layer's shift of levels depends on the structure that its search ended in, which all the methods share. In 76 such layers a second search moved it by a mean 22% (0.24 eV) in r²SCAN+rVV10, and by up to 2 eV, with a change of sign. It moved 78 plain overlayers' shifts by a mean 4%, and seven of those by 0.05 to 0.5 eV.", "lowest_structure_in_r²SCAN+rVV10": "Back bonds broken in the cell: 4. Added atoms that lie beneath a neighbour: 0. Atoms other than H, N, O, S and halogens that lie over 1.2 Å from the starting places that they best match: 1 Si (up to 5.0 Å; 1 lifted by over 1.5 Å, and at most 2.1). Still whole: 0 of the 3 HCl. New bonds among the surface's own atoms: 1 Si–Si.", "reaction_energies_eV (negative is downhill)": [{"reaction": "HCl(g) → HCl(surface, split or whole)", "mean_from_the_starting_surface": {"r²SCAN+rVV10": -1.0, "RPBE": -0.54, "rev-vdW-DF2": -0.93, "HSE06": -0.75}, "methods_on_its_sign": "they agree", "mean_from_2_to_3_in_the_cell": {"r²SCAN+rVV10": -0.85, "RPBE": -0.56, "rev-vdW-DF2": -0.75, "HSE06": -0.7}}], "taking_off_an_atom": {"about": "The energy to take one atom of the surface into the gas, alone or with ligands from within 5 Å. PET-MAD-S ranked up to 12 unlike atoms that have enough within that reach, mostly with only their own and the nearest others, and DFT relaxed what the easiest of those left behind. That had no further search, so each value is an upper bound on its reaction's energy in this cell. A lone atom was taken from a modified site. Bonds and moves are net changes, since a like atom can drop into the hole. Only these products were tried.", "from_this_surface": [{"leaves_as": "SiHCl₂(g)", "its_unpaired_electrons_in_r²SCAN+rVV10": 1, "energy_eV": {"r²SCAN+rVV10": 3.12, "RPBE": 2.45, "rev-vdW-DF2": 3.13, "HSE06": 2.85}, "methods_on_the_sign": "they agree", "bonds_cut": {"Si–Si": 1}, "its_ligands": "It had 3 of its 3 ligands already.", "atoms_tried": 7, "largest_move_of_the_rest_Å": 0.1}, {"leaves_as": "SiCl₂(g)", "its_unpaired_electrons_in_r²SCAN+rVV10": 0, "energy_eV": {"r²SCAN+rVV10": 2.09, "RPBE": 1.24, "rev-vdW-DF2": 1.8, "HSE06": 1.65}, "methods_on_the_sign": "they agree", "bonds_cut": {"Si–Si": 1, "Si–H": 1}, "net_bonds_gained_by_the_rest": {"Si–H": 1}, "its_ligands": "It had 2 of its 2 ligands already.", "atoms_tried": 7, "largest_move_of_the_rest_Å": 2.01}], "from_the_starting_surface": [{"leaves_as": "SiH(g)", "its_unpaired_electrons_in_r²SCAN+rVV10": 1, "energy_eV": {"r²SCAN+rVV10": 6.92, "RPBE": 6.04, "rev-vdW-DF2": 6.48, "HSE06": 6.86}, "methods_on_the_sign": "they agree", "bonds_cut": {"Si–Si": 3}, "its_ligands": "It had 1 of its 1 ligand already.", "atoms_tried": 3, "largest_move_of_the_rest_Å": 1.04, "with_the_rest_in_its_lowest_known_form": {"about": "Another calculation reached a lower structure of the remaining atoms, by taking SiI off the surface with H replaced by I (1 in the cell). Getting there from this one may take several hops, which weren't calculated.", "energy_eV": {"r²SCAN+rVV10": 6.76, "RPBE": 5.9, "rev-vdW-DF2": 6.31, "HSE06": 6.73}}}]}, "the_modified_layer": {"about": "All in r²SCAN+rVV10, as means over each group. For the surface's own atoms, two numbers are the values before and after the modification. Bonds are judged by distance. A back bond joins two of the starting surface's atoms, other than H and terminal groups, and counts as broken once it's 25% longer or another atom has gone into it. ICOHP (more negative for a stronger covalent bond, and not a bond energy) and the bond order ICOBI come from our DFT code's own, still provisional projection, and compare only between bonds of the same elements. Bader's charges are left out where their basins are in doubt. Löwdin's depend on the projection, and show only trends.", "added_atoms": [{"atoms": "3 Cl, bonded to 1 Si", "height_over_those_Å": 0.81, "Bader_charge_e": -0.78, "Löwdin_charge_e": -0.24, "Cl–Si": {"length_Å": 2.065, "ICOHP_eV": -7.04, "ICOBI": 0.89}}, {"atoms": "3 H, bonded to 1 Si", "height_over_those_Å": 0.71, "Bader_charge_e": -0.66, "Löwdin_charge_e": -0.06, "H–Si": {"length_Å": 1.488, "ICOHP_eV": -6.08, "ICOBI": 0.94}}], "lowest_and_highest_added_atom_over_the_starting_top_Å": [-1.66, 1.83], "mean_distance_to_the_nearest_like_added_atom_Å": {"H": 4.19, "Cl": 3.61}, "the_surface's_atoms": [{"atoms": "1 Si, bonded to 1 Cl of the added atoms", "rise_Å": 0.1, "Bader_charge_e": [0.68, 1.27], "change_of_Löwdin_charge_e": 0.35, "back_bonds_an_atom": {"before": 3.0, "kept": 2.0, "broken": 1.0}, "kept_back_bonds": {"to": "Si", "length_Å": [2.356, 2.345], "ICOHP_eV": [-5.49, -5.56], "ICOBI": [0.941, 0.919]}}, {"atoms": "1 lifted Si, bonded to 2 Cl of the added atoms", "rise_Å": 2.14, "Bader_charge_e": [0.68, null], "change_of_Löwdin_charge_e": 0.66, "back_bonds_an_atom": {"before": 3.0, "kept": 0.0, "broken": 3.0, "new": {"Si": 1.0}}}, {"atoms": "3 Si, bonded to 1 H of the added atoms", "rise_Å": 0.1, "Bader_charge_e": [0.45, 1.18], "change_of_Löwdin_charge_e": 0.12, "back_bonds_an_atom": {"before": 3.3, "kept": 2.3, "broken": 1.0}, "kept_back_bonds": {"to": "Si", "length_Å": [2.358, 2.343], "ICOHP_eV": [-5.46, -5.57], "ICOBI": [0.934, 0.951]}}], "broken_back_bonds_in_the_cell": 4}, "levels_eV": {"about": "The edges are the highest filled and lowest empty levels on the mesh, from the vacuum over the top face. The whole slab's are often states of its untreated back. They are a thin slab's, which may be surface states, and aren't the bulk's ionisation energy or electron affinity.", "edges": {"r²SCAN+rVV10": {"before": {"whole_slab": [-5.22, -3.77]}, "after": {"whole_slab": [-5.62, -4.03]}}, "HSE06": {"before": {"whole_slab": [-5.46, -3.59]}, "after": {"whole_slab": [-5.89, -3.87]}}}, "rise_of_the_vacuum_level_over_the_held_atoms'_potential": {"r²SCAN+rVV10": 0.38, "RPBE": 0.36, "rev-vdW-DF2": 0.36, "HSE06": 0.4}}, "other_structures": {"others_that_r²SCAN+rVV10_relaxed_to_within_0.01_to_0.2_eV_a_cell": 3}, "structure": {"about": "Relaxed in r²SCAN+rVV10, in Cartesian Å, and without its 48 deepest atoms.", "cell": [[10.872, 0.0, 0.0], [0.0, 10.872, 0.0], [0.0, 0.0, 30.0]], "added": ["Cl 9.57 0.75 14.17", "Cl 6.48 1.36 13.03", "Cl 3.73 4.39 12.46", "H 9.81 3.75 11.73", "H 3.74 9.67 11.64", "H 4.80 2.10 10.68"], "others": ["H 7.49 9.68 13.84", "Si 8.00 10.84 13.09", "H 5.59 8.04 12.34", "H 8.06 5.62 12.34", "H 10.71 8.28 12.34", "H 2.13 0.49 12.23", "H 0.69 2.15 12.16", "H 1.80 6.43 11.81", "Si 10.79 2.82 11.09", "Si 2.78 10.68 11.09", "Si 2.68 5.50 11.04", "Si 5.95 7.66 10.95", "Si 7.69 5.99 10.95", "Si 10.37 8.65 10.93", "Si 8.66 10.36 10.91", "H 6.03 3.40 10.70", "Si 4.01 1.28 9.75", "Si 9.57 1.33 9.74", "Si 6.83 4.19 9.73", "Si 1.34 4.09 9.73", "Si 4.14 6.77 9.72", "Si 1.30 9.53 9.72", "Si 9.44 6.89 9.70", "Si 6.87 9.43 9.70", "Si 8.16 2.72 8.44", "Si 5.45 10.85 8.42", "Si 2.71 8.14 8.42", "Si 10.85 5.47 8.41", "Si 2.71 2.70 8.39", "Si 0.04 0.05 8.31", "Si 5.41 5.39 8.30", "Si 8.15 8.16 8.22"]}, "run_times": ["r²SCAN+rVV10 relaxation of the starting surface in our DFT code, with other functionals' single points (80 atoms): 309 s on 16 vCPUs (AMD EPYC).", "r²SCAN+rVV10 relaxations of a gas in our DFT code, with other functionals' single points, 4 runs (2 to 4 atoms): 291 to 682 s each on 8 vCPUs (AMD EPYC).", "relaxations with the treatment undone, on the learned potential PET-MAD-S (1.6): 27 s on 16 vCPUs (AMD EPYC).", "r²SCAN+rVV10 relaxations of the surfaces that products leave behind, in our DFT code, with other functionals' single points, 2 runs (78 to 82 atoms): 731 to 1,158 s each on 16 vCPUs (AMD EPYC).", "HSE06 single points in our DFT code, from r²SCAN+rVV10's states (80 atoms): 49 s on one H200.", "a look for atoms to remove, on the learned potential PET-MAD-S (1.6), 2 runs: 27 to 43 s each on 16 vCPUs (AMD EPYC).", "basin hopping on the learned potentials PET-MAD-XS and PET-MAD-S (1.6), 2 runs (86 atoms): 652 to 660 s each on 16 vCPUs (Intel Xeon).", "random changes to structures, with no calculation, 2 runs: 5 s each on 4 vCPUs (AMD EPYC).", "relaxations with a learned potential, and not DFT, 6 runs (86 atoms): 1 to 18 s each on one shared H100.", "r²SCAN+rVV10 relaxations of a coverage's candidates in our DFT code, with other functionals' single points (86 atoms): 1,407 s on 16 vCPUs (AMD EPYC).", "HSE06 single points in our DFT code, from r²SCAN+rVV10's states (86 atoms): 65 s on one H100."]}